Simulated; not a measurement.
{"material": "amorphous Si₄₅La₂₈Al₂₇ oxide", "family": "silicate glasses and oxynitrides", "design": {"base": "Si", "second": "La", "second_percent": 28, "third": "Al", "third_percent": 27, "fourth": null, "fourth_percent": 0, "nitrogen": 0}, "nominal_atomic_percent": {"Al": 9.91, "La": 10.28, "O": 63.3, "Si": 16.51}, "method": "One cell of this glass, which learned potentials quenched from the melt and DFT then relaxed. One cell's values scatter about the glass's. Springs kept the hot anions from pairing. So fast a quench leaves more disorder than a real glass has, and the composition may really crystallise or unmix. VASP then calculated the cells in r²SCAN+rVV10 at one k-point, without spin. A cell counts as relaxed if no force is over 0.15 eV/Å. A learned potential proposes how the ions follow a strain or a field, and directions in which it slides are pinned. That can leave one cell's modulus a fifth too high. The moduli are Voigt's averages, an upper bound. Neighbours are counted within 1.32 times the cation's usual distance to its three nearest anions, and their means are over the cations. The mean bond length averages each kind of bond's median. The formation energy is from the elements' crystals and molecules, whose runs had their own cutoff and k-meshes, with no correction. The electrons' responses are plain r²SCAN's. The spectrum is of independent electrons on a finer mesh, with the empty bands raised by HSE06's shift. Tauc's line is fitted where α is 30,000 to 200,000 per cm, and no gap is given where it ends well below the cells' lowest transitions. The index is at 633 nm, from ε∞ in a finite field, with that spectrum's dispersion.", "check_against_measurements": {"summary": "Against measurements on dense films and bulk glasses of oxides and oxynitrides, this method's mean error, and its root-mean-square error in a change, were: density 1% low and 5% (45 cases); Young's modulus 18% low and 21% (29 cases); index 1% high and 3% (34 cases); dielectric constant κ 3% low and 37% (76 cases); Tauc gap 13% low and 23% (31 cases, and 1 with no value). Over amorphous materials of all sorts, they were 1% high and 2% for 50 bond lengths, and 1% high and 13% for 53 coordination numbers. No formation energy or thermal conductivity was compared.", "properties": {"density": {"bar": "met", "least_change_taken_as_resolved": "12%"}, "Young's modulus": {"bar": "missed, with an error in a change of 21% (23% among films), against a bar of 11% and 64% for predicting no change", "least_change_taken_as_resolved": "26%"}, "refractive index": {"bar": "missed, with an error in a change of 4.1% among films, against a bar of 3.5% and 19% for predicting no change", "least_change_taken_as_resolved": "7%"}, "dielectric constant κ": {"bar": "missed, with an error in a change of 37% (45% among films), against a bar of 15% and 90% for predicting no change", "least_change_taken_as_resolved": "45%"}, "Tauc gap": {"bar": "missed, with an error in a change of 23%, against a bar of 9% and 39% for predicting no change", "least_change_taken_as_resolved": "26%"}, "mean bond length": {"bar": "missed, with an error in a change of 2.7% among films, against a bar of 2% and 22% for predicting no change", "least_change_taken_as_resolved": "4%"}, "mean coordination number": {"bar": "missed, with an error in a change of 13% (15% among films), against a bar of 10% and 69% for predicting no change", "least_change_taken_as_resolved": "17%"}}}, "atoms_in_the_cell": {"Al": 10, "La": 10, "O": 62, "Si": 16}, "density_g_per_cm3": 3.798, "youngs_modulus_gpa": 77.206, "mean_coordination": 5.028, "mean_bond_length_angstrom": 2.056, "formation_energy_ev_per_atom": -3.279, "bulk_modulus_gpa": 62.656, "shear_modulus_gpa": 29.818, "failures": [], "structure_from_the_learned_potential": {"cubic_cell_side_angstrom": 11.085, "positions_angstrom": {"Al": [[0.684, 3.127, 4.849], [1.841, 5.681, 5.961], [2.925, 6.165, 1.121], [0.303, 10.699, 0.317], [10.063, 5.519, 4.763], [2.884, 0.956, 0.531], [5.044, 7.377, 2.61], [4.17, 1.29, 3.344], [5.71, 8.342, 8.049], [9.108, 2.633, 3.292]], "La": [[1.564, 0.849, 8.194], [7.424, 1.362, 7.783], [1.152, 8.314, 2.735], [7.407, 8.632, 0.46], [9.311, 6.388, 7.886], [8.09, 5.253, 1.669], [10.215, 2.594, 10.736], [6.793, 1.636, 0.547], [3.247, 4.117, 9.236], [4.053, 3.417, 5.853]], "O": [[4.115, 2.311, 0.653], [10.214, 4.31, 8.424], [1.187, 6.235, 1.172], [3.281, 7.436, 2.238], [2.004, 4.257, 4.847], [10.204, 4.689, 0.668], [0.431, 2.78, 6.567], [10.996, 10.558, 9.557], [7.909, 5.794, 10.518], [7.63, 10.634, 1.658], [10.04, 1.73, 8.412], [6.119, 3.76, 1.403], [9.431, 8.524, 9.735], [8.747, 2.826, 1.581], [0.08, 5.895, 6.061], [5.813, 7.636, 9.717], [2.583, 7.129, 5.27], [9.444, 7.428, 0.946], [2.027, 10.314, 4.176], [7.731, 3.163, 9.913], [10.359, 3.873, 4.014], [5.055, 6.904, 4.281], [5.739, 6.571, 1.06], [5.18, 9.982, 8.409], [3.534, 4.672, 1.626], [2.62, 1.263, 2.47], [8.877, 2.958, 6.451], [3.902, 0.833, 5.005], [1.246, 4.206, 10.424], [3.233, 2.406, 7.746], [0.464, 8.88, 0.385], [5.25, 0.427, 2.329], [9.557, 9.391, 2.906], [2.89, 5.094, 7.246], [8.628, 8.521, 5.198], [0.688, 10.636, 2.164], [10.034, 6.912, 3.666], [11.05, 6.587, 10.032], [4.737, 7.468, 6.919], [3.221, 10.321, 1.121], [3.593, 6.378, 10.579], [9.221, 0.905, 3.426], [3.355, 0.39, 9.866], [1.207, 1.148, 11.075], [7.397, 8.317, 7.484], [6.364, 3.425, 6.269], [7.58, 7.498, 2.836], [4.551, 2.968, 3.329], [4.168, 9.248, 5.088], [8.249, 10.837, 9.424], [5.465, 8.951, 2.01], [7.762, 3.452, 4.057], [9.622, 9.63, 7.403], [0.726, 1.554, 4.151], [5.523, 10.456, 11.018], [8.5, 5.381, 5.602], [5.754, 1.318, 9.388], [7.488, 10.759, 6.29], [9.82, 0.258, 0.842], [2.443, 10.502, 6.783], [5.582, 4.935, 9.885], [7.502, 5.117, 8.057]], "Si": [[7.234, 4.674, 9.561], [10.439, 7.863, 10.872], [10.193, 3.035, 7.46], [5.217, 6.405, 10.579], [7.76, 3.9, 5.619], [3.178, 10.478, 5.388], [8.841, 8.086, 3.642], [0.396, 5.387, 0.023], [1.428, 0.468, 3.245], [4.567, 3.491, 1.761], [9.103, 10.885, 2.271], [9.569, 10.036, 9.0], [4.884, 11.048, 9.552], [8.206, 9.37, 6.527], [4.148, 7.626, 5.43], [4.78, 10.248, 1.421]]}}, "structure_relaxed_by_dft": {"cubic_cell_side_angstrom": 11.067, "positions_angstrom": {"Al": [[0.683, 3.125, 4.826], [1.844, 5.682, 5.936], [2.928, 6.164, 1.133], [0.301, 10.682, 0.326], [10.046, 5.515, 4.758], [2.877, 0.961, 0.533], [5.076, 7.365, 2.617], [4.172, 1.284, 3.339], [5.702, 8.327, 8.041], [9.077, 2.626, 3.297]], "La": [[1.557, 0.818, 8.184], [7.411, 1.363, 7.757], [1.162, 8.291, 2.742], [7.39, 8.616, 0.446], [9.3, 6.389, 7.883], [8.08, 5.24, 1.674], [10.195, 2.576, 10.723], [6.794, 1.62, 0.53], [3.253, 4.115, 9.212], [4.03, 3.391, 5.835]], "O": [[4.106, 2.313, 0.647], [10.212, 4.312, 8.41], [1.19, 6.229, 1.184], [3.298, 7.433, 2.249], [1.995, 4.267, 4.815], [10.188, 4.676, 0.677], [0.434, 2.778, 6.543], [10.966, 10.557, 9.553], [7.909, 5.795, 10.485], [7.609, 10.611, 1.658], [10.026, 1.727, 8.395], [6.119, 3.754, 1.39], [9.411, 8.518, 9.728], [8.726, 2.804, 1.581], [0.084, 5.896, 6.054], [5.803, 7.63, 9.703], [2.577, 7.137, 5.246], [9.418, 7.419, 0.957], [2.031, 10.278, 4.162], [7.727, 3.151, 9.891], [10.331, 3.869, 4.007], [5.06, 6.876, 4.285], [5.744, 6.56, 1.056], [5.161, 9.967, 8.381], [3.537, 4.673, 1.643], [2.621, 1.259, 2.465], [8.861, 2.966, 6.44], [3.884, 0.826, 4.996], [1.263, 4.196, 10.416], [3.213, 2.391, 7.739], [0.465, 8.868, 0.382], [5.247, 0.43, 2.316], [9.536, 9.372, 2.906], [2.913, 5.086, 7.203], [8.618, 8.496, 5.198], [0.684, 10.609, 2.161], [10.014, 6.898, 3.652], [11.032, 6.573, 10.026], [4.725, 7.454, 6.916], [3.212, 10.302, 1.119], [3.586, 6.361, 10.57], [9.201, 0.902, 3.441], [3.341, 0.388, 9.854], [1.2, 1.151, 11.066], [7.39, 8.303, 7.486], [6.34, 3.416, 6.257], [7.544, 7.476, 2.841], [4.551, 2.961, 3.325], [4.192, 9.233, 5.073], [8.215, 10.833, 9.432], [5.466, 8.936, 1.999], [7.742, 3.475, 4.046], [9.593, 9.641, 7.397], [0.732, 1.548, 4.145], [5.513, 10.446, 10.99], [8.483, 5.392, 5.591], [5.74, 1.327, 9.358], [7.447, 10.74, 6.271], [9.799, 0.258, 0.851], [2.429, 10.456, 6.769], [5.58, 4.929, 9.857], [7.499, 5.096, 8.024]], "Si": [[7.233, 4.667, 9.535], [10.418, 7.849, 10.865], [10.183, 3.035, 7.444], [5.212, 6.395, 10.564], [7.739, 3.915, 5.617], [3.176, 10.444, 5.377], [8.818, 8.066, 3.637], [0.402, 5.371, 0.036], [1.43, 0.457, 3.24], [4.568, 3.488, 1.756], [9.08, 10.865, 2.281], [9.538, 10.033, 8.998], [4.872, 11.035, 9.527], [8.183, 9.359, 6.514], [4.15, 7.612, 5.422], [4.774, 10.228, 1.413]]}}, "run_times": ["melt and quench on the learned potential PET-MAD-S 1.6 (with VASP's single points, to correct its pressure), 6 runs (98 to 101 atoms): 6,202 to 7,200 s each on 4 vCPUs (AMD EPYC).", "r²SCAN+rVV10 relaxation in VASP, 6 runs (98 to 101 atoms): 525 to 1,552 s each on 16 vCPUs (AMD EPYC, Intel Xeon).", "r²SCAN response to a field in VASP, 4 runs (98 to 101 atoms): 1,624 to 2,816 s each on 16 vCPUs (AMD EPYC).", "r²SCAN+rVV10 force constants in VASP, 4 runs (98 to 101 atoms): 657 to 1,171 s each on 16 vCPUs (AMD EPYC, Intel Xeon).", "r²SCAN+rVV10 elastic constants in VASP, 6 runs (98 to 101 atoms): 1,009 to 3,169 s each on 16 vCPUs (AMD EPYC).", "HSE06 levels in VASP, 4 runs (98 to 101 atoms): 233 to 330 s each on 16 vCPUs (AMD EPYC).", "r²SCAN optical spectrum in VASP, 4 runs (98 to 101 atoms): 584 to 1,912 s each on 16 vCPUs (AMD EPYC)."]}